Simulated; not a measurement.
{"material": "amorphous Al₀.₅La₀.₅O₁.₂₉N₀.₁₄ on GaN", "family": "amorphous insulators on GaN and silicon carbide", "design": {"channel": "GaN", "host": "Al", "guest": "La", "share": 0.5, "nitrogen": 0.1}, "what": "one cell of amorphous Al₀.₅La₀.₅O₁.₂₉N₀.₁₄", "formula": "Al22La22N6O57", "method": "Quenched from the melt with the learned potential PET-MAD, which also gave the vibrations, and relaxed with its cell in r²SCAN (our DFT code). The gap with vibrations is from one snapshot, so its difference from the gap at rest is noisy. A gap is at Γ. It passes over one filled level for every 20 anions, and up to as many empty ones that are spread over fewer than ten atoms. The optical permittivity is from r²SCAN in VASP.", "check_against_measurements": {"summary": "Barriers for holes were compared with 18 photoemission values from three groups, mostly of simple oxides on GaN. A change of insulator within one group's values was 0.63 eV off, against 1.03 eV for predicting no change, but among the metal oxides alone it was hardly better than predicting no change. Barriers for electrons failed the same check (1.6 eV off, no better than no change), and oxynitrides, the interface's own dipole and the other properties are unchecked.", "properties": {"barrier for holes": {"bar": "missed, with an error in a change of 0.63 eV, where 0.5 was allowed and predicting no change gives 1.03", "least_change_taken_as_resolved": "0.65 eV"}}, "failed": {"barrier for electrons": "an error in a change of 1.63 eV, against a bar of 0.50 and 1.60 for predicting no change"}}, "known_limit": "Against 12 measured cases on GaN and SiC, ten of this method's conduction edges were within about 0.8 eV, as often high as low. MgO's was about 3 eV too low, and that of an oxide of Al and Ti 1.5 eV too high. So a change in the barrier for electrons between insulators was no better than predicting none.", "caveats": ["By our own rule, a cell is partly crystallised if its cations' strongest Bragg peak is over half a perfect crystal's. Glassy ones have 0.15 to 0.4 of it, and some lie between.", "The hybrid's gaps of these glasses can miss those of real films by about 2 eV either way. Silica's is 9.9 eV against a measured 8.9 (Afanas'ev and Stesmans, 2000), and MgO's barriers on GaN are 2.3 eV for holes and 0.1 for electrons, against a measured 1.2 and 2.8 (Supardan and colleagues, 2019)."], "quench_ps": 13.8, "partly_crystallised": false, "density_g_cm3": 4.96, "optical_permittivity_zz": 3.74, "gap_ev": {"r2scan": 3.712, "hse06": 4.621, "dielectric_dependent_pbe0": 5.499, "dielectric_dependent_pbe0_with_vibrations": 5.205}, "cations": {"Al": {"anions_around": 4.0, "median_bond_angstrom": 1.786}, "La": {"anions_around": 7.182, "median_bond_angstrom": 2.551}}, "largest_force_left_ev_angstrom": 0.038, "structure_from_learned_potential": {"lattice_angstrom": [[11.747, 0.0, 0.0], [0.0, 11.747, 0.0], [0.0, 0.0, 11.747]], "sites_fractional": [["Al", 0.9279, 0.5709, 0.3373], ["O", 0.1804, 0.2372, 0.8866], ["O", 0.917, 0.8442, 0.0504], ["Al", 0.3261, 0.7322, 0.9958], ["La", 0.9967, 0.4126, 0.887], ["O", 0.5994, 0.3251, 0.3967], ["O", 0.6085, 0.9092, 0.6955], ["La", 0.6578, 0.3345, 0.854], ["O", 0.1429, 0.0838, 0.5955], ["O", 0.4065, 0.7627, 0.8729], ["O", 0.6657, 0.5454, 0.7419], ["O", 0.7344, 0.9869, 0.1523], ["O", 0.8021, 0.711, 0.6163], ["O", 0.2074, 0.0209, 0.3254], ["La", 0.141, 0.2883, 0.5721], ["Al", 0.9883, 0.9757, 0.0349], ["La", 0.422, 0.9441, 0.759], ["O", 0.2659, 0.7812, 0.3724], ["Al", 0.8495, 0.1854, 0.6725], ["La", 0.8804, 0.9104, 0.2721], ["O", 0.9686, 0.2823, 0.7037], ["Al", 0.6233, 0.2577, 0.5393], ["Al", 0.0111, 0.0236, 0.5402], ["La", 0.1022, 0.1843, 0.2706], ["O", 0.227, 0.4274, 0.0129], ["O", 0.8119, 0.2007, 0.2848], ["O", 0.9838, 0.0542, 0.1611], ["La", 0.8516, 0.2084, 0.0861], ["N", 0.3502, 0.9125, 0.5673], ["O", 0.6224, 0.5002, 0.9868], ["O", 0.2967, 0.8021, 0.1219], ["O", 0.9133, 0.5444, 0.7429], ["Al", 0.8118, 0.6295, 0.1292], ["Al", 0.7894, 0.6295, 0.7399], ["O", 0.7368, 0.9379, 0.4016], ["La", 0.3691, 0.289, 0.786], ["O", 0.4364, 0.3739, 0.1025], ["N", 0.5588, 0.3371, 0.6601], ["O", 0.9948, 0.7881, 0.8322], ["La", 0.2937, 0.5982, 0.7495], ["Al", 0.6535, 0.8802, 0.086], ["O", 0.4982, 0.2162, 0.927], ["Al", 0.5111, 0.2449, 0.0713], ["Al", 0.3706, 0.47, 0.0074], ["La", 0.4166, 0.3497, 0.3001], ["La", 0.0889, 0.0834, 0.8117], ["O", 0.587, 0.498, 0.2456], ["Al", 0.6579, 0.4419, 0.1184], ["N", 0.7836, 0.2461, 0.5423], ["O", 0.7943, 0.4853, 0.1501], ["La", 0.6595, 0.8244, 0.5303], ["Al", 0.4765, 0.6031, 0.4784], ["Al", 0.899, 0.7453, 0.9375], ["O", 0.8115, 0.4825, 0.3825], ["Al", 0.2019, 0.927, 0.6085], ["O", 0.4511, 0.5846, 0.6265], ["O", 0.5202, 0.8749, 0.1525], ["O", 0.2304, 0.415, 0.6844], ["O", 0.9868, 0.5889, 0.4787], ["O", 0.0664, 0.5565, 0.2711], ["O", 0.6128, 0.5314, 0.495], ["O", 0.9926, 0.3155, 0.4422], ["O", 0.6914, 0.7246, 0.1015], ["O", 0.7762, 0.725, 0.8545], ["N", 0.0797, 0.8852, 0.5099], ["O", 0.1213, 0.9419, 0.9781], ["O", 0.6543, 0.2919, 0.0895], ["O", 0.0655, 0.8337, 0.2623], ["O", 0.7445, 0.1615, 0.7765], ["La", 0.4875, 0.699, 0.2201], ["O", 0.8421, 0.3376, 0.9252], ["La", 0.6335, 0.0869, 0.3116], ["La", 0.1905, 0.5954, 0.4248], ["La", 0.3467, 0.9964, 0.1732], ["O", 0.2435, 0.1931, 0.1342], ["O", 0.4128, 0.4774, 0.8628], ["La", 0.5848, 0.6703, 0.9116], ["La", 0.3666, 0.1019, 0.4927], ["O", 0.3804, 0.5293, 0.3883], ["O", 0.0355, 0.2912, 0.0727], ["O", 0.9185, 0.0464, 0.6586], ["O", 0.5572, 0.1299, 0.4954], ["O", 0.9208, 0.0595, 0.931], ["O", 0.2592, 0.2718, 0.4066], ["O", 0.9619, 0.088, 0.4174], ["Al", 0.1815, 0.2839, 0.0314], ["Al", 0.154, 0.8856, 0.3683], ["O", 0.1804, 0.6556, 0.6053], ["O", 0.9241, 0.6243, 0.0203], ["La", 0.7566, 0.9694, 0.8157], ["N", 0.5036, 0.7411, 0.4216], ["Al", 0.8755, 0.2151, 0.4183], ["O", 0.4814, 0.1611, 0.1921], ["Al", 0.1333, 0.8321, 0.8746], ["Al", 0.5689, 0.4878, 0.6399], ["La", 0.0041, 0.7329, 0.6285], ["Al", 0.6652, 0.4589, 0.3695], ["N", 0.1947, 0.9067, 0.7589], ["O", 0.6314, 0.895, 0.9408], ["O", 0.3973, 0.6113, 0.0533], ["O", 0.8749, 0.6858, 0.2545], ["Al", 0.3911, 0.8475, 0.4329], ["O", 0.1911, 0.7041, 0.9333], ["O", 0.4363, 0.9695, 0.3509], ["La", 0.0889, 0.6971, 0.1348], ["La", 0.8749, 0.4385, 0.5674], ["O", 0.3567, 0.1221, 0.6941]]}, "structure_after_r2scan": {"lattice_angstrom": [[11.781, 0.05, 0.047], [0.05, 10.859, -0.269], [0.047, -0.269, 12.165]], "sites_fractional": [["Al", 0.924, 0.5565, 0.3271], ["O", 0.1794, 0.2567, 0.9218], ["O", 0.9477, 0.8356, 0.0495], ["Al", 0.3148, 0.7496, 0.9982], ["La", 0.9996, 0.4169, 0.872], ["O", 0.5937, 0.2845, 0.4025], ["O", 0.6069, 0.9006, 0.727], ["La", 0.6646, 0.3219, 0.844], ["O", 0.1524, 0.0917, 0.59], ["O", 0.3972, 0.7939, 0.8871], ["O", 0.6648, 0.5409, 0.7267], ["O", 0.7462, 0.989, 0.1506], ["O", 0.8006, 0.7447, 0.641], ["O", 0.1873, 0.0334, 0.3121], ["La", 0.1394, 0.3383, 0.5772], ["Al", 0.0027, 0.985, 0.0252], ["La", 0.4387, 0.968, 0.7889], ["O", 0.2976, 0.806, 0.3525], ["Al", 0.8631, 0.1725, 0.6668], ["La", 0.8946, 0.9075, 0.2609], ["O", 0.9831, 0.2665, 0.7092], ["Al", 0.634, 0.2317, 0.5467], ["Al", 0.0303, 0.0183, 0.5305], ["La", 0.0851, 0.2113, 0.2807], ["O", 0.2261, 0.4747, 0.0548], ["O", 0.8177, 0.2005, 0.291], ["O", 0.9973, 0.0633, 0.1537], ["La", 0.8529, 0.2247, 0.0891], ["N", 0.3701, 0.9286, 0.5746], ["O", 0.6148, 0.4964, 0.9817], ["O", 0.2573, 0.8246, 0.1122], ["O", 0.9094, 0.5462, 0.7285], ["Al", 0.8111, 0.6055, 0.1146], ["Al", 0.7851, 0.6386, 0.743], ["O", 0.7465, 0.9254, 0.3806], ["La", 0.3543, 0.3034, 0.8256], ["O", 0.4339, 0.3641, 0.0633], ["N", 0.5435, 0.3147, 0.6543], ["O", 0.9869, 0.7836, 0.832], ["La", 0.2842, 0.6208, 0.7369], ["Al", 0.6551, 0.8794, 0.0934], ["O", 0.4846, 0.1606, 0.9137], ["Al", 0.5062, 0.2184, 0.0484], ["Al", 0.3698, 0.4965, 0.0146], ["La", 0.3902, 0.3403, 0.2801], ["La", 0.1065, 0.0992, 0.7964], ["O", 0.5803, 0.4614, 0.2394], ["Al", 0.6418, 0.4232, 0.1035], ["N", 0.7905, 0.2428, 0.5487], ["O", 0.7828, 0.4525, 0.1336], ["La", 0.6613, 0.8694, 0.5407], ["Al", 0.4781, 0.6084, 0.4766], ["Al", 0.906, 0.7334, 0.9403], ["O", 0.7987, 0.4714, 0.3649], ["Al", 0.22, 0.9267, 0.6034], ["O", 0.4446, 0.5819, 0.6171], ["O", 0.5292, 0.8846, 0.1749], ["O", 0.2065, 0.4168, 0.7405], ["O", 0.9609, 0.61, 0.4628], ["O", 0.0653, 0.5161, 0.2773], ["O", 0.608, 0.5119, 0.4892], ["O", 0.9863, 0.3223, 0.4488], ["O", 0.6945, 0.7153, 0.1035], ["O", 0.7752, 0.7172, 0.8715], ["N", 0.1088, 0.8706, 0.4997], ["O", 0.129, 0.963, 0.9474], ["O", 0.6485, 0.2657, 0.0545], ["O", 0.0797, 0.788, 0.2798], ["O", 0.7526, 0.1477, 0.7607], ["La", 0.5086, 0.692, 0.2378], ["O", 0.8405, 0.3373, 0.9105], ["La", 0.6284, 0.0743, 0.3045], ["La", 0.1794, 0.6209, 0.4052], ["La", 0.3377, 0.0004, 0.1901], ["O", 0.2423, 0.2442, 0.168], ["O", 0.3964, 0.5158, 0.8722], ["La", 0.5731, 0.6782, 0.9112], ["La", 0.3886, 0.1383, 0.5339], ["O", 0.3841, 0.5452, 0.3744], ["O", 0.0284, 0.3231, 0.0886], ["O", 0.9324, 0.0231, 0.6443], ["O", 0.5881, 0.08, 0.5226], ["O", 0.9181, 0.066, 0.9343], ["O", 0.2681, 0.2899, 0.4272], ["O", 0.9661, 0.0754, 0.4152], ["Al", 0.1737, 0.32, 0.0595], ["Al", 0.1647, 0.8877, 0.3586], ["O", 0.1604, 0.5847, 0.5851], ["O", 0.9239, 0.597, 0.008], ["La", 0.768, 0.9538, 0.8294], ["N", 0.5217, 0.756, 0.4284], ["Al", 0.8742, 0.208, 0.4228], ["O", 0.4787, 0.1591, 0.1763], ["Al", 0.1281, 0.8268, 0.8639], ["Al", 0.5609, 0.4771, 0.6314], ["La", 0.0054, 0.7429, 0.6278], ["Al", 0.656, 0.4254, 0.3625], ["N", 0.1833, 0.8589, 0.7312], ["O", 0.6276, 0.8963, 0.9554], ["O", 0.4094, 0.6434, 0.0643], ["O", 0.8856, 0.6646, 0.2293], ["Al", 0.4072, 0.8728, 0.4358], ["O", 0.1891, 0.697, 0.9265], ["O", 0.4315, 0.0137, 0.3652], ["La", 0.0913, 0.6578, 0.127], ["La", 0.8501, 0.4616, 0.5522], ["O", 0.3126, 0.1314, 0.7308]]}, "run_times": ["r²SCAN and HSE06 on the channel's crystal in our DFT code (4 atoms): 11 s on 16 vCPUs (Intel Xeon).", "melt, quench and vibrations of the glass with PET-MAD, 6 runs (107 atoms): 2,384 to 3,358 s each on 4 vCPUs (AMD EPYC).", "r²SCAN relaxation of the glass in our DFT code, 6 runs (107 atoms): 308 to 1,019 s each on 16 vCPUs (AMD EPYC, Intel Xeon).", "levels of the glass in our DFT code, once with HSE06 and twice with dielectric-dependent PBE0, 6 runs (107 atoms): 234 to 487 s each on 16 vCPUs (AMD EPYC, Intel Xeon).", "melt and quench of the insulator on the channel with PET-MAD, 10 runs (288 atoms): 807 to 1,651 s each on 16 vCPUs (AMD EPYC, Intel Xeon).", "r²SCAN relaxation of the stack in our DFT code, 10 runs (378 atoms): 453 to 1,351 s each on 16 vCPUs (AMD EPYC, Intel Xeon)."]}